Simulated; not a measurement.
{"material": "TaAl₃ on ZnO(10-10)", "family": "contacts to zinc oxide and gallium oxide", "design": {"semiconductor": "ZnO", "face": "(10-10)", "contact": "TaAl3"}, "name": "TaAl₃ on ZnO(10-10)", "semiconductor": "ZnO", "semiconductor_face": "(10-10)", "contact": "TaAl3", "contact_structure": "relaxed from COD 4312726", "contact_space_group": "I4/mmm", "spin": "none, so any magnetic order is left out", "terminating_element": null, "segregated_element": null, "method": "Periodic cells of alternating semiconductor and contact, each with two interfaces and its own orientation of the contact, which takes the strain. The learned potential PET-MAD chose each cell's endings and arrangement. Our DFT code then relaxed all but the semiconductor's middle in r²SCAN (PAW, 480 eV). A barrier joins r²SCAN's Fermi level to the bulk's HSE06 band edges through the electrostatic potential in that middle, with spin–orbit coupling in the valence edge. It and the interface energy are means of the cell's two interfaces. The interface energy is against the bulk semiconductor and the strained contact, whose strain energy is the learned potential's, at the chemical potentials given, which are in the middle of any range that is left free, and against the pure element for any added atoms. That with no reservoir has each cell at the potentials that favour it least, of those that the two crystals allow. A relaxation has settled once its forces are under 0.12 eV/Å and the next step promises under 0.03 eV, or once they are under 0.35 eV/Å and two steps have gained under 0.03 eV.", "check_against_measurements": {"summary": "This method failed its comparison with measurements on such contacts. Against published electron barriers of 28 contacts on ZnO and β-Ga₂O₃, it was 0.57 eV off (root mean square), and 0.28 eV too low on average. The difference between two contacts was 0.75 eV off, which is worse than the 0.25 eV of predicting none, as it makes barriers vary with the metal far more than measured ones do. Compounds and interface energies are unchecked. That comparison came before the search was made to favour stoichiometric faces, and a rerun of most of its cases was still worse than predicting none. The calculated gaps of ZnO and β-Ga₂O₃ are only 2.50 and 4.19 eV, against a measured 3.35 (as quoted in Allen's thesis, University of Canterbury, 2008) and 4.88 (as quoted by Mock et al., Physical Review B 96, 245205, 2017), so hole barriers are probably too low. So these values are this method's, and aren't known to be a real contact's.", "properties": {}}, "notes": ["every interface is clean and at 0 K; the search lets the outer 3 to 4 Å of each crystal mix, which for a reactive metal can take up most or all of the contact, as that may be only 11 Å thick", "the search is short and can miss the lowest arrangement, and the barriers have no image lowering or band bending", "the k-mesh is shifted to leave out the zone's centre, so states at a band's very edge aren't sampled; a negative barrier means that the Fermi level lies in the band, and its size is rough", "VASP supplied the band edges' small steps from the k-mesh to the true extrema, and the spin–orbit shift", "in choosing the cells, any more or less O than a stoichiometric face has was priced at whichever end of the semiconductor's range of chemical potentials favours it least"], "caution": "Some of these results are doubtful; see the notes after them.", "electron_barrier_eV": -0.46, "hole_barrier_eV": 2.96, "hse06_band_gap_eV": 2.5, "interface_energy_J_per_m2": -2.28, "interface_energy_with_no_reservoir_J_per_m2": -0.28, "values_are": "means over the cells", "cells_without_a_result": 0, "barrier_standard_error_eV": 0.27, "barrier_standard_error_is": "from the 0.27 eV by which such a contact's cells usually scatter", "chemical_potentials_against_the_elements_eV": {"Zn": -1.64, "O": -1.64, "Ta": -0.74, "Al": -0.25}, "cells": [{"contact_face": "(112)", "contact_strains_percent": [-3.7, -3.7], "area_angstrom2": 50.8, "formula": "Al32O49Ta9Zn42", "electron_barrier_eV": -0.46, "hole_barrier_eV": 2.96, "interface_energy_J_per_m2": -2.28, "k_mesh": [6, 4, 1], "largest_force_eV_per_angstrom": 0.093, "relaxation_settled": true, "thickest_mixed_layer_angstrom": 2.2, "contact_atoms": 41, "contact_atoms_over_3.6_angstrom_from_the_semiconductors": 19, "structure_from_the_learned_potential": {"lattice_angstrom": [[0.0, 5.226, 0.0], [-9.716, 0.0, 0.0], [3.399, -0.174, 33.187]], "species": ["Al", "Al", "Ta", "Ta", "Al", "Al", "Al", "Al", "Ta", "Al", "Al", "Al", "O", "O", "O", "O", "Al", "O", "O", "Zn", "Zn", "O", "Zn", "O", "Zn", "Zn", "O", "O", "O", "O", "Zn", "Zn", "Zn", "Zn", "O", "Zn", "O", "Zn", "O", "Zn", "O", "Zn", "O", "Zn", "O", "Zn", "O", "Zn", "O", "Zn", "O", "Zn", "O", "Zn", "O", "Zn", "O", "Zn", "O", "Zn", "O", "Zn", "O", "Zn", "O", "Zn", "O", "Zn", "O", "Zn", "O", "Zn", "O", "Zn", "O", "Zn", "O", "Zn", "O", "Zn", "O", "Zn", "Zn", "Zn", "O", "O", "O", "O", "Zn", "Zn", "O", "O", "Zn", "O", "Zn", "Al", "O", "Zn", "O", "O", "O", "O", "O", "Al", "Al", "Al", "Zn", "Zn", "Ta", "Al", "Al", "Al", "Ta", "Al", "Al", "Al", "Al", "Al", "Al", "Al", "Al", "Al", "Ta", "Ta", "Al", "Al", "Al", "Al", "Al", "Al", "Ta", "Ta"], "cartesian_positions_angstrom": [[-3.512, 1.596, -12.982], [-8.44, 1.506, -12.96], [-1.152, 0.223, -12.994], [-5.992, 0.272, -12.965], [-3.555, 4.218, -12.926], [-8.414, 4.169, -12.897], [-1.076, 2.846, -12.794], [-5.92, 2.877, -12.336], [-4.685, 0.748, -10.619], [-7.387, 0.319, -10.552], [-1.836, 4.322, -10.541], [-0.501, 1.201, -10.503], [-7.874, 3.891, -10.129], [-1.353, 2.688, -9.976], [-8.561, 1.422, -9.888], [-3.453, 4.649, -9.804], [-6.315, 3.23, -9.465], [-5.972, 5.17, -9.302], [-0.921, 5.201, -9.254], [-3.565, 2.636, -9.262], [-9.328, 3.253, -9.131], [-6.479, 3.132, -7.642], [-3.213, 5.182, -7.549], [-3.248, 3.224, -7.435], [-0.092, 0.059, -7.413], [-6.466, 5.176, -7.328], [-9.667, 3.28, -7.266], [-8.11, 0.595, -6.586], [-4.818, 0.59, -6.569], [-1.709, 0.654, -6.526], [-1.629, 2.621, -6.512], [-4.855, 2.564, -6.526], [-8.04, 2.566, -6.494], [-4.846, -0.002, -4.638], [-4.872, 3.241, -4.71], [-1.627, 0.004, -4.642], [-1.623, 3.256, -4.661], [-8.105, -0.004, -4.637], [-8.074, 3.247, -4.679], [-6.478, 2.62, -3.74], [-6.478, 0.64, -3.74], [-3.239, 2.62, -3.74], [-3.239, 0.64, -3.74], [0.0, 2.62, -3.74], [0.0, 0.64, -3.74], [-3.239, 0.008, -1.87], [-3.239, 3.253, -1.87], [0.0, 0.008, -1.87], [0.0, 3.253, -1.87], [-6.478, 0.008, -1.87], [-6.478, 3.253, -1.87], [-4.858, 2.62, -0.935], [-4.858, 0.64, -0.935], [-1.619, 2.62, -0.935], [-1.619, 0.64, -0.935], [-8.097, 2.62, -0.935], [-8.097, 0.64, -0.935], [-1.619, 0.008, 0.935], [-1.619, 3.253, 0.935], [-8.097, 0.008, 0.935], [-8.097, 3.253, 0.935], [-4.858, 0.008, 0.935], [-4.858, 3.253, 0.935], [-3.239, 2.62, 1.87], [-3.239, 0.64, 1.87], [0.0, 2.62, 1.87], [0.0, 0.64, 1.87], [-6.478, 2.62, 1.87], [-6.478, 0.64, 1.87], [0.0, 0.008, 3.74], [0.0, 3.253, 3.74], [-6.478, 0.008, 3.74], [-6.478, 3.253, 3.74], [-3.239, 0.008, 3.74], [-3.239, 3.253, 3.74], [-1.624, 2.596, 4.619], [-1.625, 0.62, 4.708], [-8.099, 2.628, 4.641], [-8.104, 0.65, 4.683], [-4.85, 2.613, 4.659], [-4.849, 0.633, 4.672], [-4.826, 5.146, 6.469], [-1.636, 5.192, 6.551], [-8.149, 5.268, 6.54], [-1.647, 3.226, 6.49], [-8.114, 3.287, 6.558], [-4.808, 3.174, 6.596], [-6.446, 0.606, 7.324], [-6.488, 2.596, 7.373], [-0.038, 2.686, 7.361], [-0.047, 0.707, 7.489], [-3.263, 0.515, 7.587], [-3.199, 2.523, 7.554], [-2.57, 3.433, 9.136], [-6.296, 0.29, 9.199], [-3.41, 5.078, 9.269], [-6.864, 2.504, 9.373], [-0.111, 0.813, 9.426], [-4.944, 4.254, 9.735], [-9.678, 2.856, 9.719], [-8.117, 5.076, 9.927], [-4.298, 1.43, 9.96], [-1.794, 0.208, 10.225], [-8.093, 3.341, 10.42], [-5.407, 2.724, 10.478], [-1.442, 3.616, 10.508], [-2.87, 1.72, 11.266], [-7.763, 0.966, 11.469], [-6.771, 2.632, 13.222], [-1.894, 0.065, 13.094], [-9.216, 3.987, 13.237], [-4.318, 3.946, 13.256], [-1.905, 2.712, 13.388], [-6.653, 5.211, 13.33], [-4.341, 1.38, 13.423], [-9.288, 1.406, 13.425], [-5.358, 2.677, 15.664], [-0.514, 2.683, 15.67], [-2.956, 3.99, 15.633], [-7.814, 3.98, 15.601], [-2.94, 1.372, 15.666], [-7.805, 1.358, 15.612], [-0.528, 0.066, 15.638], [-5.374, 0.063, 15.654], [-3.98, 0.057, 17.938], [-8.847, 0.068, 17.927], [-1.541, 1.378, 17.968], [-6.407, 1.371, 17.946], [-1.546, 3.972, 17.976], [-6.401, 3.973, 17.965], [-8.824, 2.684, 17.942], [-3.957, 2.672, 18.037]]}, "structure_relaxed_in_r2scan": {"lattice_angstrom": [[0.0, 5.226, 0.0], [-9.716, 0.0, 0.0], [3.397, -0.14, 33.219]], "species": ["Al", "Al", "Ta", "Ta", "Al", "Al", "Al", "Al", "Ta", "Al", "Al", "Al", "O", "O", "O", "O", "Al", "O", "O", "Zn", "Zn", "O", "Zn", "O", "Zn", "Zn", "O", "O", "O", "O", "Zn", "Zn", "Zn", "Zn", "O", "Zn", "O", "Zn", "O", "Zn", "O", "Zn", "O", "Zn", "O", "Zn", "O", "Zn", "O", "Zn", "O", "Zn", "O", "Zn", "O", "Zn", "O", "Zn", "O", "Zn", "O", "Zn", "O", "Zn", "O", "Zn", "O", "Zn", "O", "Zn", "O", "Zn", "O", "Zn", "O", "Zn", "O", "Zn", "O", "Zn", "O", "Zn", "Zn", "Zn", "O", "O", "O", "O", "Zn", "Zn", "O", "O", "Zn", "O", "Zn", "Al", "O", "Zn", "O", "O", "O", "O", "O", "Al", "Al", "Al", "Zn", "Zn", "Ta", "Al", "Al", "Al", "Ta", "Al", "Al", "Al", "Al", "Al", "Al", "Al", "Al", "Al", "Ta", "Ta", "Al", "Al", "Al", "Al", "Al", "Al", "Ta", "Ta"], "cartesian_positions_angstrom": [[-3.536, 1.591, -12.996], [-8.464, 1.472, -13.026], [-1.186, 0.22, -12.99], [-6.032, 0.246, -12.988], [-3.587, 4.225, -12.939], [-8.44, 4.163, -12.923], [-1.106, 2.84, -12.832], [-5.954, 2.858, -12.364], [-4.694, 0.776, -10.619], [-7.413, 0.338, -10.584], [-1.847, 4.351, -10.519], [-0.51, 1.229, -10.504], [-7.889, 3.922, -10.102], [-1.358, 2.717, -9.962], [-8.57, 1.438, -9.882], [-3.457, 4.684, -9.749], [-6.334, 3.261, -9.48], [-5.999, 5.229, -9.322], [-0.924, 5.234, -9.241], [-3.541, 2.656, -9.291], [-9.342, 3.273, -9.123], [-6.463, 3.155, -7.657], [-3.199, 5.172, -7.589], [-3.234, 3.211, -7.435], [-0.084, 0.087, -7.425], [-6.458, 5.203, -7.358], [-9.66, 3.303, -7.251], [-8.102, 0.612, -6.587], [-4.806, 0.588, -6.58], [-1.71, 0.656, -6.523], [-1.622, 2.622, -6.51], [-4.844, 2.563, -6.545], [-8.024, 2.586, -6.503], [-4.842, -0.004, -4.659], [-4.872, 3.238, -4.713], [-1.629, 0.003, -4.653], [-1.621, 3.258, -4.65], [-8.104, -0.001, -4.649], [-8.074, 3.251, -4.675], [-6.478, 2.62, -3.74], [-6.478, 0.64, -3.74], [-3.239, 2.62, -3.74], [-3.239, 0.64, -3.74], [0.0, 2.62, -3.74], [0.0, 0.64, -3.74], [-3.239, 0.008, -1.87], [-3.239, 3.253, -1.87], [0.0, 0.008, -1.87], [0.0, 3.253, -1.87], [-6.478, 0.008, -1.87], [-6.478, 3.253, -1.87], [-4.858, 2.62, -0.935], [-4.858, 0.64, -0.935], [-1.619, 2.62, -0.935], [-1.619, 0.64, -0.935], [-8.097, 2.62, -0.935], [-8.097, 0.64, -0.935], [-1.619, 0.008, 0.935], [-1.619, 3.253, 0.935], [-8.097, 0.008, 0.935], [-8.097, 3.253, 0.935], [-4.858, 0.008, 0.935], [-4.858, 3.253, 0.935], [-3.239, 2.62, 1.87], [-3.239, 0.64, 1.87], [0.0, 2.62, 1.87], [0.0, 0.64, 1.87], [-6.478, 2.62, 1.87], [-6.478, 0.64, 1.87], [0.0, 0.008, 3.74], [0.0, 3.253, 3.74], [-6.478, 0.008, 3.74], [-6.478, 3.253, 3.74], [-3.239, 0.008, 3.74], [-3.239, 3.253, 3.74], [-1.621, 2.599, 4.631], [-1.626, 0.622, 4.703], [-8.101, 2.632, 4.663], [-8.104, 0.653, 4.683], [-4.851, 2.61, 4.667], [-4.849, 0.632, 4.669], [-4.837, 5.148, 6.473], [-1.634, 5.195, 6.551], [-8.142, 5.275, 6.55], [-1.637, 3.229, 6.491], [-8.116, 3.291, 6.576], [-4.819, 3.174, 6.594], [-6.444, 0.617, 7.342], [-6.489, 2.611, 7.427], [-0.042, 2.712, 7.421], [-0.045, 0.722, 7.486], [-3.265, 0.516, 7.579], [-3.207, 2.521, 7.556], [-2.562, 3.42, 9.12], [-6.27, 0.315, 9.23], [-3.404, 5.067, 9.255], [-6.856, 2.486, 9.424], [-0.097, 0.804, 9.425], [-4.935, 4.231, 9.693], [-9.668, 2.858, 9.702], [-8.108, 5.071, 9.924], [-4.295, 1.409, 9.988], [-1.782, 0.191, 10.196], [-8.089, 3.348, 10.441], [-5.38, 2.731, 10.521], [-1.448, 3.602, 10.505], [-2.819, 1.654, 11.271], [-7.76, 0.985, 11.453], [-6.741, 2.632, 13.206], [-1.876, 0.087, 13.156], [-9.211, 3.991, 13.238], [-4.311, 3.927, 13.262], [-1.894, 2.729, 13.388], [-6.658, 5.208, 13.288], [-4.332, 1.406, 13.426], [-9.289, 1.431, 13.376], [-5.372, 2.683, 15.649], [-0.509, 2.688, 15.671], [-2.951, 4.002, 15.65], [-7.811, 3.986, 15.599], [-2.937, 1.375, 15.674], [-7.804, 1.355, 15.604], [-0.529, 0.067, 15.612], [-5.368, 0.067, 15.618], [-4.002, 0.058, 17.949], [-8.874, 0.074, 17.936], [-1.558, 1.386, 17.976], [-6.424, 1.385, 17.926], [-1.56, 3.972, 17.99], [-6.415, 3.982, 17.959], [-8.828, 2.687, 17.961], [-3.97, 2.673, 18.039]]}}], "notes_on_the_results": {"notes": ["in cell 1 one or more of the contact's atoms have at least four O neighbours, as in their oxide, which the mixed layer's thickness can miss; the barrier is that of this reacted interface", "in cell 1 the two interfaces together hold much more O than the semiconductor's formula gives, as the search could add and remove atoms; a real contact with less O to draw on could have another barrier", "at electron barriers under 0.37 eV the Fermi level is inside r²SCAN's own conduction band, whose electrons may hold the barrier up", "in its cell the two crystals have mixed, so the interface isn't abrupt: the barrier there is that of the mixed layer found, and not of the contact's own crystal and face, and the interface energy includes the heat of that reaction, as far as this thin cell and short search let it go", "the search could add or remove atoms at the chemical potentials given, as if from a reservoir, and the interface energy includes what that gained; had the two crystals been their only source, with pure elements left over, the same cells would give −0.28 J/m², or less if those elements reacted in turn"]}, "run_times": ["structure search with the learned potential PET-MAD (132 atoms): 1,059 s on 16 vCPUs (AMD EPYC).", "r²SCAN relaxation in our DFT code (132 atoms): 664 s on 16 vCPUs (Intel Xeon).", "r²SCAN single point in our DFT code (132 atoms): 1,697 s on 16 vCPUs (Intel Xeon)."]}